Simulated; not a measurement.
{"formula": "CH8BeF4LiNO", "space_group": "P2_1/c", "property": "spin–orbit splittings at the band edges", "method": {"name": "r²SCAN with spin–orbit coupling", "program": "dft", "known_error": "In our tests on 11 semiconductors with no atom heavier than tellurium, r²SCAN's split-off energies were typically 5% under the measured ones (in Carrier and Wei, arXiv:cond-mat/0403409), while its gaps are usually too narrow, and its spin splittings have had only one test against measurement (Sakano et al., arXiv:1205.3005)."}, "notes": ["The bands, and so the gap, were made self-consistent with spin–orbit coupling, with no atom moved.", "The crystal has an inversion, which with time reversal keeps every level twofold, so no band's spins are split.", "Coordinates of k are in the reciprocal axes of the conventional cell.", "The remaining notes are on the crystal's structure and ground state.", "The gap in r²SCAN+rVV10 is typically 20 to 30% too narrow, by our tests."], "structure": {"cell": {"a": 12.166, "b": 4.717, "c": 9.889, "beta": 98.98}, "sites": [["Li", "4e", 0.0058, 0.1737, 0.3502], ["Be", "4e", 0.1295, 0.1724, 0.1172], ["C", "4e", 0.3412, 0.7347, 0.485], ["O", "4e", 0.4573, 0.2286, 0.2824], ["N", "4e", 0.235, 0.7338, 0.3879], ["H", "4e", 0.17, 0.7321, 0.4428], ["H", "4e", 0.2281, 0.5867, 0.8285], ["H", "4e", 0.2284, 0.5582, 0.325], ["H", "4e", 0.3403, 0.5856, 0.0536], ["H", "4e", 0.3476, 0.538, 0.543], ["H", "4e", 0.3771, 0.2399, 0.2544], ["H", "4e", 0.4109, 0.7531, 0.4289], ["H", "4e", 0.4872, 0.086, 0.7599], ["F", "4e", 0.026, 0.2086, 0.6755], ["F", "4e", 0.1199, 0.655, 0.6122], ["F", "4e", 0.1325, 0.2149, 0.4734], ["F", "4e", 0.2353, 0.2517, 0.7209]], "relaxed_in": "r²SCAN+rVV10", "starting_structure": "a measured one from the Crystallography Open Database"}, "values": {"r²SCAN_gap_without_the_coupling_eV": 6.71, "r²SCAN_gap_with_the_coupling_eV": 6.71, "valence_top_at": "near k = (0.5, 0.17, 0)", "conduction_bottom_at": "Γ", "valence_spin_splitting_meV": 0, "valence_spin_splitting_coefficient_α_eV_Å": 0, "conduction_spin_splitting_meV": 0, "conduction_spin_splitting_coefficient_α_eV_Å": 0}, "ground_state": {"method": "r²SCAN+rVV10", "program": "dft", "energy_above_hull_meV_per_atom": 34, "magnetic_order": "none"}, "notes_on_the_results": {"notes": ["Without the coupling, neither edge is a threefold level that lies clear of the other bands, so no split-off energy is given.", "The remaining notes are on the crystal's structure and ground state.", "Its volume ends 6% smaller than in the measured structure from which it began. The calculation leaves out thermal and zero-point expansion."]}, "run_times": {"this_property": ["r²SCAN single point, 2 runs (68 atoms): 9 s (24 k-points) and 18 s (72 k-points) on 16 vCPUs (AMD EPYC).", "r²SCAN single point with band energies, 2 runs (68 atoms, 24 k-points): 13 s (bands at 21 k-points) and 24 s (bands at 61 k-points) on 16 vCPUs (AMD EPYC).", "r²SCAN+SOC single point with band energies (68 atoms, 24 k-points, with a search for the band edges over many further k-points): 28 s on 16 vCPUs (AMD EPYC).", "Together these used 25 vCPU-minutes."]}}